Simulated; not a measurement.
{"material": "amorphous Si₅₀Y₃₂Al₁₈ oxide", "nominal_atomic_percent": {"Al": 6.55, "O": 63.64, "Si": 18.18, "Y": 11.64}, "how_its_cells_were_made": "The learned potential PET-MAD-S 1.6 cooled 6 melts of about 99 atoms (starting temperature 3900 to 4200 K) at 87 to 92 K/ps, with its pressure corrected to DFT's, to 45% of their starting temperature, and then to 300 K in a few ps. VASP, in r²SCAN+rVV10 without spin, then relaxed each glass's atoms and volume at 0 K. Springs kept the hot anions from pairing. So fast a quench leaves more disorder than a real glass has, and the composition may really crystallise or unmix.", "cell": "Number 1 of 6. One cell's values scatter about the glass's.", "atoms_in_the_cell": {"Al": 6, "O": 63, "Si": 18, "Y": 12}, "structure": {"method": "A learned potential's quench, last relaxed in r²SCAN+rVV10 by our DFT code.", "cubic_cell_side_angstrom": 11.068, "positions_angstrom": {"Al": [[6.99, 2.46, 0.24], [3.33, 1.43, 8.59], [9.57, 1.6, 5.13], [4.97, 10.71, 7.0], [2.22, 4.93, 6.29], [8.13, 9.49, 0.26]], "O": [[8.18, 0.52, 5.37], [3.51, 5.35, 10.34], [5.94, 1.36, 1.09], [6.6, 9.75, 1.07], [6.81, 0.28, 3.23], [0.16, 0.06, 9.56], [8.24, 1.73, 10.34], [0.88, 1.23, 1.41], [8.04, 9.31, 7.15], [5.78, 6.24, 1.08], [0.78, 3.85, 6.24], [3.45, 0.11, 9.72], [1.56, 9.66, 2.35], [4.24, 9.37, 7.87], [0.32, 8.66, 10.8], [8.66, 0.61, 8.02], [9.53, 5.35, 2.05], [8.01, 3.11, 1.47], [1.7, 0.38, 4.14], [3.84, 2.94, 9.2], [1.94, 9.09, 9.0], [4.52, 10.41, 2.22], [10.9, 0.83, 5.91], [9.21, 3.13, 5.91], [5.99, 7.68, 3.61], [8.66, 7.08, 3.59], [1.17, 2.48, 10.22], [6.21, 0.06, 8.15], [2.73, 5.11, 7.93], [2.97, 7.15, 1.63], [7.87, 9.22, 4.56], [10.49, 8.93, 8.24], [5.36, 4.77, 8.27], [7.38, 6.82, 5.88], [5.94, 3.08, 5.35], [9.85, 5.25, 10.6], [5.67, 10.46, 5.43], [3.76, 1.82, 4.12], [9.51, 5.31, 7.03], [10.38, 5.1, 4.54], [1.76, 6.48, 5.74], [5.12, 3.78, 3.11], [3.38, 3.9, 5.47], [9.36, 1.95, 3.45], [1.42, 9.05, 5.11], [10.39, 7.72, 5.82], [1.63, 1.57, 7.97], [3.82, 0.97, 6.96], [0.76, 6.21, 1.1], [0.22, 3.63, 1.22], [9.31, 10.49, 1.08], [3.93, 8.62, 10.51], [6.35, 3.92, 10.59], [8.65, 7.89, 0.71], [0.74, 7.19, 3.44], [10.21, 2.46, 8.7], [10.49, 9.91, 3.78], [7.55, 5.85, 9.15], [7.9, 9.64, 9.65], [7.85, 4.66, 4.05], [7.61, 3.28, 8.31], [2.92, 2.79, 1.18], [2.43, 5.01, 2.89]], "Si": [[0.38, 9.5, 9.4], [1.78, 6.37, 2.46], [6.71, 4.47, 9.12], [7.06, 10.62, 4.72], [10.64, 5.07, 0.87], [1.4, 2.59, 0.72], [1.04, 10.02, 3.83], [5.96, 11.0, 1.86], [4.51, 3.19, 4.52], [0.77, 7.53, 5.12], [3.53, 9.63, 9.27], [8.65, 2.03, 8.79], [3.81, 4.52, 8.95], [0.47, 1.59, 9.06], [7.62, 10.41, 8.28], [7.34, 7.66, 4.45], [9.13, 5.54, 3.62], [10.32, 4.35, 6.02]], "Y": [[9.92, 9.92, 6.05], [5.0, 8.15, 1.72], [7.19, 2.66, 3.39], [8.92, 7.31, 7.7], [2.02, 1.73, 5.78], [2.88, 0.73, 2.37], [2.25, 7.27, 10.52], [4.14, 4.75, 1.43], [10.48, 8.75, 1.8], [7.82, 5.94, 0.42], [7.29, 4.58, 6.21], [9.75, 1.5, 1.43]]}}, "density": {"method": "The volume that VASP's r²SCAN+rVV10 gave after the learned potential's quench.", "known_error": "It was 4% from the measured density (root mean square) in 45 oxide glasses and dense films.", "g_per_cm3": 3.36}, "thermal_conductivity": {"method": "Calculated by the harmonic theory of Allen and Feldman, in r²SCAN+rVV10 without spin, by our plane-wave PAW DFT code. That relaxed the cell's atoms again at its volume, to 0.003 eV/Å, and found its force constants by perturbation theory, at 500 eV and Γ. They were interpolated to 4×4×4 wavevectors, with the long-ranged forces of the Born charges. A mode's diffusivity sums its couplings to the others by the heat flux, and we gave that sum's delta function a Gaussian's standard deviation of 1.3 meV, which is four spacings of the lower half of the modes. The modes have Bose–Einstein statistics, and the structure is frozen at every temperature. Anharmonicity, the long free paths of sound waves, any electrons' heat and a film's interfaces are left out.", "known_error": "It usually reads low, and it failed its check on films. For about 55 bulk oxide glasses at room temperature, it gave a median 0.8 of the measured value, and 0.65 to 1.1 for eight in ten. About a quarter of those were measured as diffusivities, which we multiplied by our own heat capacities. For 19 oxide and nitride films the median was 0.8 too, but that range was 0.5 to 1.6, and it predicted the changes between one laboratory's films no better than assuming none. In–Zn and In–Ga–Zn oxides read 0.45 to 0.75, and no oxide of Hf or Zr could be checked. Other temperatures are nearly unchecked, and the cold values can be much lower still, as Si₃N₄'s was at 100 K.", "at_300_k_w_per_m_k": 0.773, "along_x_y_and_z_at_300_k_w_per_m_k": [0.762, 0.777, 0.781], "by_temperature_w_per_m_k": {"100 K": 0.414, "150 K": 0.556, "200 K": 0.653, "250 K": 0.722, "300 K": 0.773, "400 K": 0.841, "500 K": 0.883, "600 K": 0.909}}, "dielectric_response": {"method": "Perturbation theory in r²SCAN+rVV10 by our DFT code, on a shifted 2×2×2 mesh, with the ions' part from the harmonic modes at Γ. One soft mode can dominate that part in a cell.", "known_error": "These weren't themselves checked against measurements. In 356 oxide cells both constants were a median 2% above those of a method in VASP, whose static constant erred by about 25% against measured oxides. That one was 1.6 to 1.8 times too high for five of nine films with much La or Zr, and only 0.4 to 0.6 of the four highest measured constants, those of Nb₂O₅, SrTa₂O₆, LaLuO₃ and a bismuth borate.", "electronic_dielectric_constant": 2.78, "static_dielectric_constant": 8.28, "mean_born_charges_e": {"Al": 2.69, "O": -1.85, "Si": 3.15, "Y": 3.62}}, "run_times": ["r²SCAN+rVV10 relaxation, perturbation theory with a field and Allen–Feldman sums in our DFT code (99 atoms): 398 s on 16 vCPUs (AMD EPYC)."]}